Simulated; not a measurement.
{"formula": "Co2Ni5Pt5", "space_group": "C2/m", "property": "relaxed structure and formation energy", "method": {"name": "r²SCAN", "program": "dft", "known_error": "On magnetic metals in our tests, it missed measured formation enthalpies by 0.08 eV per atom and volumes by 2% on average. Its competing phases and elements may have used any of our builds. Put on one zero, their energies agreed within 0.13 meV per atom in nine of ten, but about one magnetic run in fifty ended in another state."}, "notes": ["A learned potential took the relaxation's first steps, and DFT finished it. No distortion of lower symmetry was looked for, except any that an order of spins or orbitals brings, so the crystal may be unstable against one.", "The values with spin–orbit coupling rest on a further run, with no atom moved and the spins started along c. All the others leave it out.", "The hull is built from a list of measured and predicted phases of these elements, in the same method. Most of those were relaxed by a learned potential and then loosely by DFT, which in a few left the potential's cell as it was.", "In our tests the cohesive energies of 22 transition metals missed by 0.4 eV per atom on average, and a compound carries its elements' errors in proportion.", "The states at the Fermi level are averaged over about 0.1 eV.", "A label such as Ni1 counts that element's sites, in the structure's order.", "The formation energy is relative to ferromagnetic fcc Co (lower in r²SCAN than its usual form), ferromagnetic fcc Ni and fcc Pt.", "Our list of phases has no other structure of this formula, so none was compared.", "r²SCAN puts the magnetic metals Cr, Fe and Co too low in energy beside many of their compounds, so one that has been made can seem unstable, most of all where that element is among its competing phases. In our tests, the formation energies of CoSb, Co₂P, Zr₂Co, HfCo₂, FeGe, FeSi and Cr₃Si lay about 0.1 to 0.2 eV per atom above measured ones, but those of Pt's alloys with Cr or Fe (CrPt₃, FePt, FePt₃ and Fe₃Pt) lay about as far below.", "r²SCAN can give a metal moments that are too large, or that the real one lacks, and can choose the wrong order."], "values": {"formation_energy_eV_per_atom": -0.108, "energy_above_hull_meV_per_atom": 19, "cohesive_energy_eV_per_atom": 5.2, "band_gap_eV": 0.0, "states_at_fermi_level_per_eV_per_atom": 0.85, "unenhanced_sommerfeld_coefficient_mJ_per_K2_per_mol_of_atoms": 1.99, "density_g_per_cm3": 15.02, "volume_Å3_per_atom": 12.78, "magnetic_order": "ferromagnetic", "kind_of_order_is_decided_in_this_method": true, "net_moment_μB_per_formula_unit": 10.12, "formation_energy_with_spin_orbit_eV_per_atom": -0.102, "band_gap_with_spin_orbit_eV": 0.0, "states_at_fermi_level_with_spin_orbit_per_eV_per_atom": 0.88, "dimensions_of_bonding": 3, "is_polar": false, "nearest_neighbours_Å": {"Co–Co": 2.52, "Co–Ni": 2.54, "Co–Pt": 2.54, "Ni–Pt": 2.56, "Ni–Ni": 2.6}, "neighbours": {"Co": "2 Co at 2.52 Å, 5 Ni (3 at 2.54 and 2 at 2.67 Å) and 5 Pt (1 at 2.54, 3 at 2.59 and 1 at 2.71 Å) [cuboctahedron]", "Ni1": "6 Pt (4 at 2.56 and 2 at 2.62 Å), 2 Ni at 2.60 Å and 4 Co at 2.67 Å [cuboctahedron]", "Ni2": "3 Co at 2.54 Å, 6 Pt (2 at 2.59, 2 at 2.60 and 2 at 2.66 Å) and 3 Ni (1 at 2.60, 1 at 2.70 and 1 at 2.72 Å) [cuboctahedron]", "Ni3": "4 Ni (2 at 2.60, 1 at 2.70 and 1 at 2.72 Å) and 8 Pt at 2.63 to 2.72 Å [cuboctahedron]", "Pt1": "8 Ni (4 at 2.63 and 4 at 2.66 Å) and 4 Pt (2 at 2.65 and 2 at 2.66 Å) [cuboctahedron]", "Pt2": "3 Co (1 at 2.54 and 2 at 2.59 Å), 6 Ni at 2.60 to 2.68 Å and 3 Pt (1 at 2.65 and 2 at 2.68 Å) [cuboctahedron]", "Pt3": "7 Ni at 2.56 to 2.72 Å, 2 Co at 2.59 and 2.71 Å and 3 Pt (1 at 2.66 and 2 at 2.68 Å) [cuboctahedron]"}, "lowest_mixture_of_other_formulas": [{"formula": "NiPt", "space_group": "P4/mmm", "share_of_atoms": 0.667, "formation_energy_eV_per_atom": -0.132, "structure_is_from": "the Materials Project"}, {"formula": "Co2NiPt", "space_group": "Cmcm", "share_of_atoms": 0.333, "formation_energy_eV_per_atom": -0.117, "structure_is_from": "our own calculations"}], "energy_above_that_mixture_meV_per_atom": 19}, "structure": {"cell": {"a": 11.293, "b": 3.654, "c": 8.352, "beta": 117.14}, "sites": [["Co", "4i", 0.3278, 0, 0.0022], ["Ni", "2a", 0, 0, 0], ["Ni", "4i", 0.0872, 0, 0.7605], ["Ni", "4i", 0.1674, 0, 0.4984], ["Pt", "2d", 0, 0.5, 0.5], ["Pt", "4i", 0.2503, 0, 0.2441], ["Pt", "4i", 0.4246, 0, 0.7588]], "relaxed_in": "r²SCAN", "before_relaxation": {"source": "a calculated one from the Alexandria database", "space_group": "C2/m", "cell": {"a": 11.354, "b": 3.695, "c": 8.411, "beta": 117.02}, "sites": [["Co", "4i", 0.3281, 0, 0.0015], ["Ni", "2a", 0, 0, 0], ["Ni", "4i", 0.0874, 0, 0.7606], ["Ni", "4i", 0.1673, 0, 0.4987], ["Pt", "2d", 0, 0.5, 0.5], ["Pt", "4i", 0.2502, 0, 0.2434], ["Pt", "4i", 0.424, 0, 0.7594]]}}, "notes_on_the_results": {"notes": ["The relaxed crystal is itself among the listed phases, one from Alexandria."]}, "run_times": {"relaxation_and_ground_state": ["The learned potential PET-OMat, first guess at the structure, which DFT may not use (12 atoms): 8 s on 4 vCPUs (AMD EPYC).", "r²SCAN single point, 2 runs (12 atoms): 23 s (240 k-points, light settings) and 28 s (72 k-points, spin-polarised) on 4 vCPUs (Intel Xeon).", "r²SCAN single point, 32 runs (spin-polarised): from 7 s (12 atoms, 240 k-points, light settings) to 3.9 min (24 atoms, 120 k-points, light settings) on 16 vCPUs, summing to 37 min.", "r²SCAN relaxation, 3 runs (spin-polarised): from 49 s (12 atoms, 240 k-points, 5 steps) to 2.1 min (24 atoms, 144 k-points, 5 steps) on 16 vCPUs (Intel Xeon), summing to 4.2 min.", "r²SCAN single point, with its SCF unconverged, 5 runs (24 atoms, 120 k-points, spin-polarised, light settings): 2.0 to 8.8 min each on 16 vCPUs, summing to 24 min.", "r²SCAN single point, 5 runs (24 atoms, 120 k-points, spin-polarised, light settings): 6.9 to 20 min each on 32 vCPUs (Intel Xeon), summing to 66 min.", "r²SCAN single point, 3 runs (24 atoms, 120 k-points, spin-polarised, light settings): 1.9 to 2.2 min each on 16 vCPUs (Intel Xeon), summing to 6.1 min.", "r²SCAN relaxation, with its SCF unconverged (24 atoms, 140 k-points, spin-polarised): 7.5 min on 16 vCPUs (Intel Xeon).", "r²SCAN relaxation (24 atoms, 140 k-points, spin-polarised, 9 steps): 84 min on 32 vCPUs (Intel Xeon).", "r²SCAN single point with band energies, 2 runs (12 atoms, 675 k-points, bands at 212 k-points, spin-polarised): 60 to 72 s each on 16 vCPUs (Intel Xeon).", "r²SCAN single point with density of states (12 atoms, 135 k-points, 1,080-point k-mesh for the density of states, spin-polarised): 47 s on 16 vCPUs (Intel Xeon).", "r²SCAN+SOC single point with density of states (12 atoms, 135 k-points, 1,080-point k-mesh for the density of states): 56 s on 16 vCPUs (AMD EPYC).", "Together these used 102 vCPU-hours."]}}